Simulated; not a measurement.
{"material": "amorphous Si₆₄Al₂₇Ca₉ oxynitride with 23% N", "nominal_atomic_percent": {"Al": 10.42, "Ca": 3.47, "N": 14.13, "O": 47.29, "Si": 24.69}, "how_its_cells_were_made": "The learned potential PET-MAD-S 1.6 cooled 6 melts of about 98 atoms (starting temperature 3500 to 4100 K) at 77 to 90 K/ps, with its pressure corrected to DFT's, to 45% of their starting temperature, and then to 300 K in a few ps. VASP, in r²SCAN+rVV10 without spin, then relaxed each glass's atoms and volume at 0 K. Springs kept the hot anions from pairing. So fast a quench leaves more disorder than a real glass has, and the composition may really crystallise or unmix.", "cell": "Number 2 of 6. One cell's values scatter about the glass's.", "atoms_in_the_cell": {"Al": 10, "Ca": 4, "N": 14, "O": 46, "Si": 24}, "structure": {"method": "A learned potential's quench, last relaxed in r²SCAN+rVV10 by our DFT code.", "cubic_cell_side_angstrom": 10.983, "positions_angstrom": {"Al": [[3.09, 4.19, 6.72], [0.01, 0.88, 10.92], [7.2, 1.08, 4.45], [4.39, 8.38, 10.74], [0.3, 5.92, 4.84], [5.81, 9.67, 8.57], [4.78, 8.94, 2.5], [8.6, 10.13, 0.34], [6.17, 9.68, 5.86], [6.18, 2.58, 1.82]], "Ca": [[6.25, 1.71, 7.29], [9.9, 8.93, 3.5], [3.81, 5.23, 2.97], [2.88, 1.63, 1.19]], "N": [[10.1, 6.6, 10.33], [9.97, 4.45, 1.8], [1.7, 3.27, 2.46], [2.0, 3.03, 7.77], [4.43, 7.87, 8.88], [3.26, 10.12, 2.26], [5.24, 4.51, 1.09], [1.06, 5.04, 6.21], [1.21, 5.79, 3.13], [3.35, 3.65, 4.93], [3.24, 1.44, 3.77], [7.69, 10.28, 5.09], [7.47, 1.61, 2.75], [3.27, 7.56, 3.56]], "O": [[1.06, 2.1, 10.29], [5.17, 1.43, 0.83], [7.54, 3.54, 0.87], [7.41, 0.38, 0.17], [1.06, 8.48, 2.07], [9.59, 5.75, 4.28], [4.98, 7.75, 1.25], [9.67, 1.91, 0.83], [0.79, 4.55, 9.19], [6.0, 10.1, 1.96], [9.78, 10.86, 10.06], [5.37, 10.67, 7.17], [8.28, 1.61, 5.84], [0.59, 7.74, 4.55], [7.55, 6.08, 0.16], [5.24, 9.02, 4.42], [1.61, 6.94, 9.32], [5.59, 4.43, 9.48], [5.63, 1.56, 5.13], [5.24, 3.2, 3.18], [9.23, 7.08, 2.0], [8.27, 8.53, 0.07], [2.72, 8.85, 10.94], [1.25, 5.22, 0.51], [6.32, 8.44, 7.17], [0.92, 2.17, 4.99], [10.29, 10.85, 5.12], [1.1, 10.97, 3.48], [5.25, 10.02, 10.34], [1.15, 10.85, 0.74], [7.44, 5.33, 2.67], [9.52, 10.75, 7.42], [7.47, 3.89, 7.88], [3.68, 5.99, 10.45], [4.93, 3.56, 7.11], [8.34, 1.7, 8.7], [3.25, 3.42, 10.34], [7.45, 10.22, 8.85], [6.02, 5.99, 7.28], [2.92, 9.86, 5.03], [9.29, 3.74, 10.0], [9.35, 10.57, 1.88], [4.02, 7.61, 6.23], [10.08, 3.43, 7.54], [10.05, 1.68, 3.31], [3.44, 5.61, 7.82]], "Si": [[4.44, 4.57, 10.6], [8.82, 3.26, 8.52], [0.79, 4.64, 1.98], [1.6, 7.44, 3.26], [3.74, 8.44, 4.89], [8.91, 0.1, 5.96], [4.5, 2.44, 4.39], [0.58, 5.98, 10.17], [0.61, 4.04, 7.42], [9.07, 5.62, 2.78], [0.11, 0.98, 4.28], [8.75, 0.12, 8.78], [5.92, 10.95, 0.62], [5.94, 4.53, 7.92], [8.97, 1.16, 2.24], [2.03, 9.54, 1.21], [1.87, 3.21, 9.43], [3.16, 6.63, 9.02], [6.81, 5.09, 1.16], [2.72, 10.81, 3.7], [9.18, 3.52, 0.61], [2.12, 2.8, 4.03], [8.89, 7.07, 0.3], [5.14, 7.34, 7.4]]}}, "density": {"method": "The volume that VASP's r²SCAN+rVV10 gave after the learned potential's quench.", "known_error": "It was 4% from the measured density (root mean square) in 45 oxide glasses and dense films.", "g_per_cm3": 2.55}, "thermal_conductivity": {"method": "Calculated by the harmonic theory of Allen and Feldman, in r²SCAN+rVV10 without spin, by our plane-wave PAW DFT code. That relaxed the cell's atoms again at its volume, to 0.003 eV/Å, and found its force constants by perturbation theory, at 500 eV and Γ. They were interpolated to 4×4×4 wavevectors, with the long-ranged forces of the Born charges. A mode's diffusivity sums its couplings to the others by the heat flux, and we gave that sum's delta function a Gaussian's standard deviation of 1.6 meV, which is four spacings of the lower half of the modes. The modes have Bose–Einstein statistics, and the structure is frozen at every temperature. Anharmonicity, the long free paths of sound waves, any electrons' heat and a film's interfaces are left out.", "known_error": "It usually reads low, and it failed its check on films. For about 55 bulk oxide glasses at room temperature, it gave a median 0.8 of the measured value, and 0.65 to 1.1 for eight in ten. About a quarter of those were measured as diffusivities, which we multiplied by our own heat capacities. For 19 oxide and nitride films the median was 0.8 too, but that range was 0.5 to 1.6, and it predicted the changes between one laboratory's films no better than assuming none. In–Zn and In–Ga–Zn oxides read 0.45 to 0.75, and no oxide of Hf or Zr could be checked. Other temperatures are nearly unchecked, and the cold values can be much lower still, as Si₃N₄'s was at 100 K.", "at_300_k_w_per_m_k": 0.93, "along_x_y_and_z_at_300_k_w_per_m_k": [1.0, 0.908, 0.883], "by_temperature_w_per_m_k": {"100 K": 0.42, "150 K": 0.613, "200 K": 0.752, "250 K": 0.854, "300 K": 0.93, "400 K": 1.03, "500 K": 1.1, "600 K": 1.14}}, "dielectric_response": {"method": "Perturbation theory in r²SCAN+rVV10 by our DFT code, on a shifted 2×2×2 mesh, with the ions' part from the harmonic modes at Γ. One soft mode can dominate that part in a cell.", "known_error": "These weren't themselves checked against measurements. In 356 oxide cells both constants were a median 2% above those of a method in VASP, whose static constant erred by about 25% against measured oxides. That one was 1.6 to 1.8 times too high for five of nine films with much La or Zr, and only 0.4 to 0.6 of the four highest measured constants, those of Nb₂O₅, SrTa₂O₆, LaLuO₃ and a bismuth borate.", "electronic_dielectric_constant": 2.67, "static_dielectric_constant": 7.3, "mean_born_charges_e": {"Al": 2.69, "Ca": 2.32, "N": -2.06, "O": -1.77, "Si": 3.09}}, "run_times": ["r²SCAN+rVV10 relaxation, perturbation theory with a field and Allen–Feldman sums in our DFT code (98 atoms): 360 s on 16 vCPUs (AMD EPYC)."]}